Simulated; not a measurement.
{"formula": "Li2SrOs2O7", "space_group": "I4/mmm", "property": "refractive index and optical absorption", "method": {"name": "r²SCAN by independent particles, moved to HSE06's gap, without excitons, local fields, phonons or spin–orbit coupling", "program": "dft", "known_error": "We have no test on magnets, and in our tests on 54 other crystals with direct gaps over 1.2 eV, it missed the refractive index measured below the gap by 3% on average."}, "notes": ["Spin–orbit coupling, which is left out, may change the gap and this spectrum.", "The onsets share the error of HSE06's gap. In our one test on a magnet of a 4d or 5d metal HSE06's gap was about 2 eV wider than the measured one, and in 44 magnetic insulators of 3d metals it missed by 0.7 eV on average.", "The remaining notes are on the crystal's structure and ground state.", "With spin–orbit coupling a gap in r²SCAN is usually too narrow, so it needn't be nearer the real one than the gap without.", "The magnetic orders were compared without spin–orbit coupling, which is strong on Os, and can change which is lowest.", "r²SCAN can choose the wrong magnetic order, or give one to a crystal that really has none."], "caution": "Some of these results are doubtful; see the notes after them.", "structure": {"cell": {"a": 3.859, "c": 17.935}, "sites": [["Li", "4d", 0, 0.5, 0.25], ["Sr", "2a", 0, 0, 0], ["Os", "4e", 0, 0, 0.3856], ["O", "2b", 0, 0, 0.5], ["O", "4e", 0, 0, 0.281], ["O", "8g", 0, 0.5, 0.108]], "relaxed_in": "r²SCAN", "starting_structure": "a calculated one, made by putting other elements into a structure from the Materials Project or the Crystallography Open Database and relaxing it with the learned potential PET-OMat"}, "values": {"refractive_index_at_long_wavelengths": 2.79, "electronic_permittivity": 7.77, "refractive_index_at_589_nm": 3.4, "refractive_index_at_589_nm_by_polarisation": {"across c": 3.69, "along c": 2.72}, "birefringence_at_long_wavelengths": 0.49, "birefringence_at_589_nm": 0.978, "abbe_number": null, "onset_of_direct_absorption_at_1_per_μm_eV": 2.53, "onset_above_band_gap_eV": 0.5, "onset_of_direct_absorption_at_10_per_μm_eV": 2.64, "direct_absorption_at_589_nm_per_μm": 0, "efficiency_of_an_ideal_solar_cell_0.5_μm_thick_by_direct_absorption_percent": 9.8}, "ground_state": {"method": "r²SCAN", "program": "dft", "energy_above_hull_meV_per_atom": 32, "magnetic_order": "antiferromagnetic"}, "notes_on_the_results": {"notes": ["Every transition is moved up by 1.33 eV, which makes the least direct gap 2.38 eV, as in HSE06. The band gap in HSE06 is 2.03 eV, and without phonons nothing is absorbed between the two.", "The transition across r²SCAN's least direct gap is forbidden or nearly so: its Kane energy 2|p|²/m is under 0.01 eV. The first transition at that point whose mean Kane energy is 1 eV or more lies 0.54 eV higher.", "Some polarisation reaches 1 per μm at 2.47 eV, and at 2.56 eV all of them do, a spread of 0.10 eV. By axis, it is first reached at 2.52 eV across c and 2.53 eV along c.", "Up to 9 eV, the mean ε₂, smoothed by 0.1 eV, has peaks of 28 at 2.9 eV and 8.7 at 5.1 eV.", "The mean index rises by 1.3721 from 656 to 486 nm, for an Abbe number of 1.8, which doesn't count, since the crystal absorbs at or near those wavelengths.", "Sunlight (AM1.5G) offers 14.0 mA/cm² above the band gap of 2.03 eV, of which a film 500 nm thick on a mirror, with no reflection at its front, absorbs 6.3 by direct transitions. With only the radiative loss of a perfect absorber with that gap, a film's efficiency would be 9.8%. With so indirect a gap a real film also absorbs with a phonon's help, as silicon does, and could be far more efficient. That is as uncertain as the absorption near the edge.", "The shift exceeds the gap that it corrects, so the strength of the absorption near the edge is uncertain. Where that absorption is strong, the index is uncertain too, even at long wavelengths. In a magnet one shift for all transitions is crude, and those within an ion's own shell, which colour many such crystals, are missing. If p, d or f levels of Os form a band edge, spin–orbit coupling mixes them, which can brighten a weak or forbidden transition, though not one that parity forbids, and can shrink the spread between polarisations.", "The order of its spins splits polarisations that the given structure makes alike, so the spread of the onsets is unsure, and the birefringence may owe something to that order.", "The remaining notes are on the crystal's structure and ground state.", "Without a U, the gap in r²SCAN of a compound with moments on an open d shell can be several times too narrow."]}, "run_times": {"this_property": ["HSE06 single point with band energies (24 atoms, 36 k-points, bands at 8 k-points, spin-polarised): 83 s on 16 vCPUs (Intel Xeon).", "r²SCAN single point with independent-particle optics (24 atoms, 189 k-points, 183 bands, k·p interpolation between the k-points, spin-polarised): 2.7 min on 16 vCPUs (Intel Xeon).", "r²SCAN single point with independent-particle optics (24 atoms, 189 k-points, 1 k-point for the optics, 60 empty bands, spin-polarised): 57 s on 16 vCPUs (Intel Xeon).", "Together these used 80 vCPU-minutes."]}}